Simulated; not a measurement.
{"formula": "Sc4Mn2Ga3C3", "space_group": "C2/c", "property": "orbital make-up of the electronic states", "method": {"name": "r²SCAN, with Löwdin's projections of the states", "program": "our DFT code", "known_error": "In our tests on 61 crystals, our DFT code and VASP agreed within 0.05 eV on a centre and 1 point on a share nine times in ten, but another choice of orbitals often changes a share by 10 to 60% of itself, and typically moves a centre by 0.1 eV, or by 0.3 for an early metal's d and 0.7 for a metal's p."}, "notes": ["Our DFT code projects the states on free atoms' orbitals, made orthogonal by Löwdin's method, and our own script averages over energy, so counts and shares are approximate.", "A shell's centre is the mean energy of the middle 80% of its filled states, over all its element's atoms, and its marks are the means around their 10% and 90% points. Its count includes its share of the bonds, so a formally empty shell has one too.", "Energies are from the Fermi level, and states are counted down to −12 eV, or −17 for Sc 3d, Ga 4s, Ga 4p and C 2p. A shell may have gaps between its marks, so its centre is a mean and needn't be a level. Weight in a distant band can pull a mark far out, and the centre too.", "Densities of states are of both spins, and are converged to about 5%, except beside narrow peaks and in dips. Those at the Fermi level are averaged over about 0.1 eV, so beside a steep edge they take in its tail.", "The rest of the states lies in shells that aren't named, such as most elements' outer s, or in no orbital, as between the atoms. Most metals' empty p shells aren't projected on, so their neighbours' counts and shares take in part of that weight.", "The d shell of Sc is wide enough to take in part of the neighbours' states, so its weight in the filled states and at the Fermi level can be too high.", "The remaining notes are on the crystal's structure and ground state.", "r²SCAN can give a metal moments that are too large, or that the real one lacks, and can choose the wrong order."], "values": {"filled_shells": {"Sc 3d": {"electrons_per_atom": 1.8, "centre_eV": null, "lower_mark_eV": null, "upper_mark_eV": -0.4}, "Mn 3d": {"electrons_per_atom": 5.6, "centre_eV": -2.47, "lower_mark_eV": -4.4, "upper_mark_eV": -0.6}, "Ga 4s": {"electrons_per_atom": 1.2, "centre_eV": -6.02, "lower_mark_eV": -8.9, "upper_mark_eV": -2.3}, "Ga 4p": {"electrons_per_atom": 2.3, "centre_eV": -2.54, "lower_mark_eV": null, "upper_mark_eV": -0.5}, "C 2p": {"electrons_per_atom": 3.4, "centre_eV": -2.69, "lower_mark_eV": -4.3, "upper_mark_eV": -0.8}}, "states_at_the_fermi_level_per_eV_per_atom": 0.17, "mean_states_per_eV_per_atom_in_ranges_from_the_fermi_level": {"−1.5 to 0 eV": 0.64, "−0.3 to 0 eV": 0.5, "0 to 0.3 eV": 0.099, "0 to 1.5 eV": 0.4}, "shares_at_the_fermi_level_percent": {"Sc 3d": 30, "Ga 4p": 24, "Mn 3d": 23, "C 2p": 15, "Ga 4s": 3, "the rest": 4}, "states_at_the_fermi_level_per_eV_per_atom_of_its_element": {"Sc 3d": 0.15, "Mn 3d": 0.24, "Ga 4s": 0.021, "Ga 4p": 0.17, "C 2p": 0.1}}, "structure": {"cell": {"a": 9.531, "b": 5.517, "c": 13.717, "beta": 103.57}, "sites": [["Sc", "8f", 0.116, 0.0776, 0.0944], ["Sc", "8f", 0.2152, 0.0851, 0.4057], ["Mn", "8f", 0.0608, 0.4139, 0.925], ["Ga", "4e", 0, 0.8536, 0.25], ["Ga", "8f", 0.1356, 0.4467, 0.2475], ["C", "4c", 0.25, 0.25, 0], ["C", "8f", 0.0786, 0.2639, 0.4998]], "relaxed_in": "r²SCAN", "starting_structure": "a calculated one from the Open Quantum Materials Database"}, "ground_state": {"method": "r²SCAN", "program": "our DFT code", "energy_above_hull_meV_per_atom": 27, "magnetic_order": "antiferromagnetic"}, "notes_on_the_results": {"notes": ["Part of Sc 3d lies far down, among the s bands, which pull its lower mark down to −7.4 eV, and can pull its centre too, which comes out at −2.23 eV, so neither is given as a value.", "Part of Ga 4p lies far down, among the s bands, which pull its lower mark down to −7.0 eV, so that isn't given as a value.", "Within 1.5 eV of the Fermi level the density of states, per eV and atom and averaged over about 0.1 eV, is highest (0.87) at −1.05 eV. It stays above half of that from −2.73 to −0.08 eV, which reaches beyond those 1.5 eV. Within 1.5 eV of the Fermi level it is lowest (0.097) at +0.20 eV."]}, "run_times": {"this_property": ["Our DFT code, r²SCAN single point with density of states (24 atoms, 8×8×8 k-mesh, 14×14×14 k-mesh for the density of states, spin-polarised): 16 min on 16 vCPUs (AMD EPYC)."]}}